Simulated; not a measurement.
{"formula": "Ti2V2Ga", "space_group": "C2/m", "property": "plasma frequency and Fermi velocity", "method": {"name": "r²SCAN", "program": "The DFT code and BoltzTraP2 26.3.1", "known_error": "In our tests on 28 metals, its plasma frequencies missed the measured ones by 13% in the median and were mostly too high, most of all in the magnets Fe and FeSn, at 1.7 and 2.6 times the measured."}, "notes": ["BoltzTraP2 interpolated the bands from 946 irreducible k-points. The sums over the Fermi surface are at 300 K, without spin–orbit coupling. The plasma frequency is Drude's, unscreened. All electrons are taken to have one mean free path λ, which isn't calculated. Correlations that make electrons heavier are left out.", "These are the figures of the magnetic order that is given, and can change much with that order.", "The remaining notes are on the crystal's structure and ground state.", "r²SCAN can give a metal moments that are too large, or that the real one lacks, and can choose the wrong order."], "values": {"plasma_frequency_eV": 2.03, "rms_fermi_velocity_1e5_m_per_s": 1.98, "resistivity_times_mean_free_path_1e-16_ohm_m2": 25.4, "lowest_plasma_frequency_eV": 1.91, "highest_plasma_frequency_eV": 2.15, "resistivity_times_mean_free_path_along_best_axis_1e-16_ohm_m2": 23.5, "resistivity_times_mean_free_path_along_worst_axis_1e-16_ohm_m2": 29.1}, "structure": {"cell": {"a": 13.072, "b": 4.194, "c": 2.807, "beta": 93.21}, "sites": [["Ti", "4i", 0.3926, 0, 0.5399], ["V", "4i", 0.2062, 0, 0.8479], ["Ga", "2a", 0, 0, 0]], "relaxed_in": "r²SCAN", "starting_structure": "a calculated one from the Alexandria database"}, "ground_state": {"method": "r²SCAN", "program": "dft", "energy_above_hull_meV_per_atom": 89, "magnetic_order": "antiferromagnetic"}, "notes_on_the_results": {"notes": ["The plasma frequency is 2.15 eV along b, 2.01 at 13° from [10−1] and 1.91 at 25° from the normal to the ab plane, with a root mean square of 2.03. On their own k-mesh, these sums have 0.61 states per eV and atom at the Fermi level.", "The resistivity times λ is 23.5 × 10⁻¹⁶ Ω m² along b, 24.4 at 20° from a and 29.1 at 20° from the normal to the ab plane, with a harmonic mean of 25.4."]}, "run_times": {"this_property": ["r²SCAN single point with band energies, 6 runs (10 atoms, 576 k-points, spin-polarised): from 26 s (bands at 320 k-points) to 46 s (bands at 473 k-points) on 16 vCPUs, summing to 3.4 min.", "BoltzTraP2, band interpolation and Boltzmann transport, 3 runs (10 atoms, 14 bands): from 6 s (148 irreducible k-points) to 14 s (946 irreducible k-points) on 4 vCPUs (Intel Xeon), summing to 26 s.", "Together these used 56 vCPU-minutes."]}}